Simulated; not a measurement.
{"formula": "Be2(BO3)(OH)", "space_group": "Pbca", "property": "the electronic and static permittivities, Born charges and optical vibrations at Γ", "method": {"name": "the dielectric response, starting from the crystal as relaxed in revPBE", "program": "our DFT code", "run_in": "revPBE", "as_run": ["Our DFT code calculated the response to a field and the vibrations at Γ by perturbation theory in revPBE, for the relaxed crystal."], "by_quantity": ["birefringence: revPBE, of the electrons alone, at long wavelengths; in size", "refractive index: revPBE, of the electrons alone, at long wavelengths"], "in_general": "Perturbation theory gives the electronic permittivity and, except in most magnets, the Born charges. Where it can't take the ground state's functional, another stands in. Harmonic vibrations give the ions' part. Against measurements, r²SCAN's electronic permittivity was typically 5% off (HSE06's 2%), at worst 31% high or 66% low, and the top frequency 3%. Across 120 crystals, r²SCAN's static permittivity was typically 4% off below 20, and 21% above. Our DFT code gives the electrons' response and force constants. A repeat uses VASP. Our own scripts take slopes where runs give only forces or Berry phases, impose symmetry and sum rules, find the modes, and apply Gonze and Lee's formulas."}, "notes": ["Our DFT code calculated the response to a field and the vibrations at Γ by perturbation theory in revPBE, for the relaxed crystal."], "values": {"electronic_permittivity": 2.56, "static_permittivity": 4.8, "refractive_index": 1.601, "birefringence": 0.082, "lowest_optical_vibration_at_Γ_in_cm⁻¹": 94, "highest_vibration_at_Γ_without_the_longitudinal_shift_in_cm⁻¹": 3558, "highest_vibration_at_Γ_with_the_longitudinal_shift_in_cm⁻¹": 3558}, "structure": {"cell": {"a": 4.489, "b": 10.076, "c": 12.458}, "sites": [["Be", "8c", 0.2234, 0.2423, 0.068], ["Be", "8c", 0.2379, 0.0098, 0.1888], ["H", "8c", 0.0458, 0.1749, 0.719], ["B", "8c", 0.2259, 0.113, 0.3903], ["O", "8c", 0.0824, 0.6097, 0.1063], ["O", "8c", 0.118, 0.691, 0.4626], ["O", "8c", 0.1211, 0.5434, 0.3117], ["O", "8c", 0.2072, 0.1505, 0.6701]], "relaxed_in": "revPBE", "starting_structure": "a calculated one from the Materials Project"}, "notes_on_the_results": {"notes": ["Electronic permittivity ε∞, with the ions held: 2.70 along a, 2.44 along b and 2.55 along c, with a mean of 2.56. Well below the gap and above the vibrations, the mean gives a refractive index of 1.601, and the birefringence is 0.082.", "Born charges in e, as means over directions, with their range over an element's sites: Be +1.85 to +1.88, H +0.47, B +2.02, O −1.62 to −1.39.", "Static permittivity, with the ions free and the cell held: 5.15 along a, 4.50 along b and 4.82 along c, with a mean of 4.82. Of the 2.26 that the ions add to the mean, 0.51 comes from the vibration at 711 cm⁻¹ (kinetic energy 76% Be and 20% O) and 0.30 from that at 688 cm⁻¹ (57% Be, 31% O and 10% B). The lowest vibration that adds 0.1 or more is at 664 cm⁻¹ (45% Be, 31% O and 20% B), and adds 0.15. The polar vibrations' mean frequency, weighted by what each adds and taken over inverse squares, is 699 cm⁻¹. That leaves out those under 339 cm⁻¹, which together add only 0.09.", "Optical vibrations at Γ, without the longitudinal shift, run from 94 to 3558 cm⁻¹, and number 189. The lowest one's kinetic energy is 72% O, 15% Be and 12% B, and the highest one's 94% H. With the field that a long polar wave brings, the highest frequency in any direction is 3558 cm⁻¹."]}, "run_times": {"this_calculation": ["Our DFT code, revPBE DFPT Γ-point phonons, permittivity and Born charges with their ground state (64 atoms, 20 k-points, further k-points of its own for the field's response): 99 s on 16 vCPUs (AMD EPYC)."]}}